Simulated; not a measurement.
{"material": "ZnSe₀.₇₅Te₀.₂₅/Si₀.₀₉₃₇₅Ge₀.₉₀₆₂₅ on Ge(110)", "family": "junctions between semiconductors of different families", "design": {"substrate": "Ge", "face": "110", "first": "ZnSe0.75Te0.25", "second": "Si0.09375Ge0.90625"}, "junction": "ZnSe₀.₇₅Te₀.₂₅/Si₀.₀₉₃₇₅Ge₀.₉₀₆₂₅ on Ge(110)", "substrate": "Ge", "face": "110", "method": "VASP. Each layer is strained to the substrate's lattice and relaxed in r²SCAN+rVV10. Its band edges are HSE06's, plus the shift that spin–orbit coupling gives the valence edge in r²SCAN. A superlattice of the two, relaxed in r²SCAN, lines them up. An alloy's conduction edge is the centre of its lowest unfolded valley. Its valence edge comes from the centre of its cell's three top levels, split again by the standard three-band formula, with its parents' calculated splitting under this strain and the cell's own strength of spin–orbit coupling.", "check_against_measurements": {"summary": "Against 14 measured junctions between families, the barrier for holes missed by 0.38 eV on average and by up to 0.75. Ten have germanium or its tin alloy as one side, six of them from one laboratory, and all ten steps came out too large in size. Only two join a III–V to a II–VI, and both came out about 0.2 eV too small. The other two, with silicon and copper chloride, came out 0.6 eV too small, and silicon-rich layers were left out of these rules after that was seen. Ten were measured on (001), where the offset depends on the interface's make-up, and all were calculated on (110). Barriers for electrons missed by 0.34 on average, their changes were no better than predicting none, and the gaps weren't scored.", "properties": {"barrier for holes": {"bar": "missed, with values 0.38 eV off on average against a bar of 0.34, though its error in a change is 0.17 where predicting no change has 0.49", "least_change_taken_as_resolved": "0.65 eV"}}, "failed": {"barrier for electrons": "an error in a change of 0.34 eV, against a bar of 0.17 and 0.33 for predicting no change"}}, "limits": "The atoms are at rest and the interfaces abrupt. Each layer is taken as coherent and uniform, whether or not it could be grown so. This method's gaps are mostly too small, by up to about 0.3 eV in cubic III–V compounds, 0.5 in cubic II–VI ones and 0.9 in ZnO, so it can close a narrow gap that is really open. Real interfaces between families mix and dope each other, which is left out. Against the centre of the top levels in cells of 256 atoms, in r²SCAN without spin–orbit coupling, an alloy's valence edge was mostly within 0.04 eV, but up to 0.12 too low in alloys of very unlike anions, whose highest, partly localised level lay up to 0.18 above it. The small cell also mixes the valleys, so the conduction edge can lie 0.3 eV above the cell's lowest level, and is then uncertain by about 0.1.", "definition": "A barrier is the step in energy that a carrier meets in passing from the first layer into the second, as the mean of the superlattice's two interfaces. For electrons it is the second layer's conduction edge less the first's, and for holes the first layer's valence edge less the second's.", "barriers_eV": {"HSE06": {"electrons": -0.136, "holes": -1.143}, "HSE06 with spin–orbit coupling": {"electrons": -0.136, "holes": -1.067}}, "alignment_as_calculated": "of type I, with both carriers in the second layer, though its smaller barrier is near enough to zero for the method's error to change the type", "first_layer": {"material": "ZnSe0.75Te0.25", "cell": "one special quasirandom structure of 32 atoms", "unstrained_a_by_Vegards_law_A": 5.757, "mean_strain_in_plane_percent": -1.86, "strain_along_growth_axis_percent": 1.53, "mean_tensile_stress_in_plane_GPa": -2.2, "mean_bond_lengths_A": {"Zn–Se": 2.443, "Zn–Te": 2.58}, "band_gap_eV": {"HSE06": 2.105, "HSE06 with spin–orbit coupling": 1.953}, "HSE06_valleys_above_conduction_edge_eV": {"Γ": [0.0], "L": [1.19, 1.19, 0.88, 0.88], "X": [1.23, 1.23, 0.99], "Δ": [1.32, 1.33, 1.1]}, "splitting_of_top_two_valence_bands_from_its_parents_under_this_strain_eV": 0.122, "small_cells_own_highest_level_above_the_valence_edge_eV": 0.093, "structure_before_relaxing": {"cell_A": [[7.99, 0.0, 0.0], [0.0, 11.3, 0.0], [0.0, 0.0, 8.234]], "symbols": ["Zn", "Se", "Zn", "Se", "Zn", "Se", "Zn", "Se", "Zn", "Se", "Zn", "Se", "Zn", "Te", "Zn", "Se", "Zn", "Se", "Zn", "Se", "Zn", "Te", "Zn", "Te", "Zn", "Se", "Zn", "Se", "Zn", "Te", "Zn", "Se"], "positions_A": [[0.0, 0.0, 1.029], [0.0, 1.412, 3.088], [1.998, 2.825, 3.088], [1.998, 4.238, 1.029], [0.0, 0.0, 5.146], [0.0, 1.412, 7.205], [1.998, 2.825, 7.205], [1.998, 4.238, 5.146], [0.0, 5.65, 1.029], [0.0, 7.062, 3.088], [1.998, 8.475, 3.088], [1.998, 9.888, 1.029], [0.0, 5.65, 5.146], [0.0, 7.062, 7.205], [1.998, 8.475, 7.205], [1.998, 9.888, 5.146], [3.995, 0.0, 1.029], [3.995, 1.412, 3.088], [5.993, 2.825, 3.088], [5.993, 4.238, 1.029], [3.995, 0.0, 5.146], [3.995, 1.412, 7.205], [5.993, 2.825, 7.205], [5.993, 4.238, 5.146], [3.995, 5.65, 1.029], [3.995, 7.062, 3.088], [5.993, 8.475, 3.088], [5.993, 9.888, 1.029], [3.995, 5.65, 5.146], [3.995, 7.062, 7.205], [5.993, 8.475, 7.205], [5.993, 9.888, 5.146]]}, "structure_after_relaxing": {"cell_A": [[7.99, 0.0, 0.0], [0.0, 11.3, 0.0], [0.0, 0.0, 8.267]], "symbols": ["Zn", "Se", "Zn", "Se", "Zn", "Se", "Zn", "Se", "Zn", "Se", "Zn", "Se", "Zn", "Te", "Zn", "Se", "Zn", "Se", "Zn", "Se", "Zn", "Te", "Zn", "Te", "Zn", "Se", "Zn", "Se", "Zn", "Te", "Zn", "Se"], "positions_A": [[0.013, 0.017, 1.051], [0.022, 1.365, 3.084], [1.991, 2.794, 3.099], [1.982, 4.189, 1.083], [0.001, 0.042, 5.147], [0.021, 1.361, 7.249], [1.91, 2.909, 7.243], [1.982, 4.185, 5.126], [0.005, 5.607, 1.136], [0.011, 7.076, 3.078], [1.985, 8.486, 3.088], [1.978, 9.894, 1.089], [0.092, 5.699, 5.064], [0.013, 7.073, 7.252], [1.998, 8.692, 7.243], [1.978, 9.899, 5.111], [3.983, -0.061, 1.133], [3.976, 1.374, 3.083], [6.001, 2.71, 3.012], [6.003, 4.198, 1.084], [3.997, -0.04, 5.06], [3.978, 1.363, 7.244], [6.084, 2.835, 7.33], [6.008, 4.189, 5.126], [3.985, 5.592, 1.124], [3.981, 7.075, 3.081], [6.004, 8.47, 3.098], [6.011, 9.897, 1.085], [3.904, 5.671, 5.074], [3.982, 7.071, 7.249], [5.992, 8.669, 7.229], [6.014, 9.9, 5.11]]}}, "second_layer": {"material": "Si0.09375Ge0.90625", "cell": "one special quasirandom structure of 32 atoms", "unstrained_a_by_Vegards_law_A": 5.63, "mean_strain_in_plane_percent": 0.36, "strain_along_growth_axis_percent": -0.21, "mean_tensile_stress_in_plane_GPa": 0.7, "mean_bond_lengths_A": {"Ge–Ge": 2.449, "Si–Ge": 2.413, "Si–Si": 2.373}, "band_gap_eV": {"HSE06": 0.825, "HSE06 with spin–orbit coupling": 0.749}, "HSE06_valleys_above_conduction_edge_eV": {"L": [0.02, 0.0, 0.06, 0.07], "Δ": [0.18, 0.18, 0.19], "Γ": [0.26], "X": [0.32, 0.34, 0.31]}, "splitting_of_top_two_valence_bands_from_its_parents_under_this_strain_eV": 0.029, "small_cells_own_highest_level_above_the_valence_edge_eV": 0.006, "structure_before_relaxing": {"cell_A": [[7.99, 0.0, 0.0], [0.0, 11.3, 0.0], [0.0, 0.0, 7.945]], "symbols": ["Si", "Si", "Ge", "Ge", "Ge", "Ge", "Si", "Ge", "Ge", "Ge", "Ge", "Ge", "Ge", "Ge", "Ge", "Ge", "Ge", "Ge", "Ge", "Ge", "Ge", "Ge", "Ge", "Ge", "Ge", "Ge", "Ge", "Ge", "Ge", "Ge", "Ge", "Ge"], "positions_A": [[0.0, 0.0, 0.993], [0.0, 1.412, 2.979], [1.998, 2.825, 2.979], [1.998, 4.238, 0.993], [0.0, 0.0, 4.966], [0.0, 1.412, 6.952], [1.998, 2.825, 6.952], [1.998, 4.238, 4.966], [0.0, 5.65, 0.993], [0.0, 7.062, 2.979], [1.998, 8.475, 2.979], [1.998, 9.888, 0.993], [0.0, 5.65, 4.966], [0.0, 7.062, 6.952], [1.998, 8.475, 6.952], [1.998, 9.888, 4.966], [3.995, 0.0, 0.993], [3.995, 1.412, 2.979], [5.993, 2.825, 2.979], [5.993, 4.238, 0.993], [3.995, 0.0, 4.966], [3.995, 1.412, 6.952], [5.993, 2.825, 6.952], [5.993, 4.238, 4.966], [3.995, 5.65, 0.993], [3.995, 7.062, 2.979], [5.993, 8.475, 2.979], [5.993, 9.888, 0.993], [3.995, 5.65, 4.966], [3.995, 7.062, 6.952], [5.993, 8.475, 6.952], [5.993, 9.888, 4.966]]}, "structure_after_relaxing": {"cell_A": [[7.99, 0.0, 0.0], [0.0, 11.3, 0.0], [0.0, 0.0, 7.946]], "symbols": ["Si", "Si", "Ge", "Ge", "Ge", "Ge", "Si", "Ge", "Ge", "Ge", "Ge", "Ge", "Ge", "Ge", "Ge", "Ge", "Ge", "Ge", "Ge", "Ge", "Ge", "Ge", "Ge", "Ge", "Ge", "Ge", "Ge", "Ge", "Ge", "Ge", "Ge", "Ge"], "positions_A": [[0.004, 0.025, 1.015], [0.001, 1.393, 2.954], [1.967, 2.795, 2.975], [1.994, 4.211, 0.97], [0.004, 0.026, 4.944], [0.027, 1.415, 6.98], [1.993, 2.818, 6.956], [1.989, 4.205, 4.988], [0.005, 5.642, 0.989], [0.005, 7.058, 2.98], [1.993, 8.479, 2.976], [1.966, 9.918, 0.998], [0.005, 5.641, 4.97], [-0.0, 7.065, 6.952], [1.988, 8.486, 6.957], [1.992, 9.895, 4.962], [3.99, 0.004, 0.99], [3.995, 1.415, 2.979], [6.024, 2.794, 2.975], [5.997, 4.234, 0.996], [3.99, 0.004, 4.97], [3.968, 1.437, 6.953], [5.997, 2.817, 6.956], [6.002, 4.227, 4.962], [3.991, 5.636, 0.993], [3.991, 7.064, 2.975], [5.997, 8.479, 2.976], [6.023, 9.924, 0.994], [3.991, 5.635, 4.966], [3.995, 7.071, 6.957], [6.002, 8.486, 6.957], [5.997, 9.902, 4.967]]}}, "superlattice_before_relaxing": {"cell_A": [[7.99, 0.0, 0.0], [0.0, 11.3, 0.0], [0.0, 0.0, 32.424]], "symbols": ["Zn", "Se", "Zn", "Se", "Zn", "Se", "Zn", "Se", "Zn", "Se", "Zn", "Se", "Zn", "Te", "Zn", "Se", "Zn", "Se", "Zn", "Se", "Zn", "Te", "Zn", "Te", "Zn", "Se", "Zn", "Se", "Zn", "Te", "Zn", "Se", "Zn", "Se", "Zn", "Se", "Zn", "Se", "Zn", "Se", "Zn", "Se", "Zn", "Se", "Zn", "Te", "Zn", "Se", "Zn", "Se", "Zn", "Se", "Zn", "Te", "Zn", "Te", "Zn", "Se", "Zn", "Se", "Zn", "Te", "Zn", "Se", "Si", "Si", "Ge", "Ge", "Ge", "Ge", "Si", "Ge", "Ge", "Ge", "Ge", "Ge", "Ge", "Ge", "Ge", "Ge", "Ge", "Ge", "Ge", "Ge", "Ge", "Ge", "Ge", "Ge", "Ge", "Ge", "Ge", "Ge", "Ge", "Ge", "Ge", "Ge", "Si", "Si", "Ge", "Ge", "Ge", "Ge", "Si", "Ge", "Ge", "Ge", "Ge", "Ge", "Ge", "Ge", "Ge", "Ge", "Ge", "Ge", "Ge", "Ge", "Ge", "Ge", "Ge", "Ge", "Ge", "Ge", "Ge", "Ge", "Ge", "Ge", "Ge", "Ge"], "positions_A": [[0.013, 0.017, 1.051], [0.022, 1.365, 3.084], [1.991, 2.794, 3.099], [1.982, 4.189, 1.083], [0.001, 0.042, 5.147], [0.021, 1.361, 7.249], [1.91, 2.909, 7.243], [1.982, 4.185, 5.126], [0.005, 5.607, 1.136], [0.011, 7.076, 3.078], [1.985, 8.486, 3.088], [1.978, 9.894, 1.089], [0.092, 5.699, 5.064], [0.013, 7.073, 7.252], [1.998, 8.692, 7.243], [1.978, 9.899, 5.111], [3.983, 11.239, 1.133], [3.976, 1.374, 3.083], [6.001, 2.71, 3.012], [6.003, 4.198, 1.084], [3.997, 11.26, 5.06], [3.978, 1.363, 7.244], [6.084, 2.835, 7.33], [6.008, 4.189, 5.126], [3.985, 5.592, 1.124], [3.981, 7.075, 3.081], [6.004, 8.47, 3.098], [6.011, 9.897, 1.085], [3.904, 5.671, 5.074], [3.982, 7.071, 7.249], [5.992, 8.669, 7.229], [6.014, 9.9, 5.11], [0.013, 0.017, 9.317], [0.022, 1.365, 11.351], [1.991, 2.794, 11.366], [1.982, 4.189, 9.349], [0.001, 0.042, 13.414], [0.021, 1.361, 15.515], [1.91, 2.909, 15.51], [1.982, 4.185, 13.392], [0.005, 5.607, 9.402], [0.011, 7.076, 11.344], [1.985, 8.486, 11.354], [1.978, 9.894, 9.356], [0.092, 5.699, 13.331], [0.013, 7.073, 15.519], [1.998, 8.692, 15.509], [1.978, 9.899, 13.378], [3.983, 11.239, 9.399], [3.976, 1.374, 11.35], [6.001, 2.71, 11.278], [6.003, 4.198, 9.351], [3.997, 11.26, 13.327], [3.978, 1.363, 15.51], [6.084, 2.835, 15.597], [6.008, 4.189, 13.392], [3.985, 5.592, 9.391], [3.981, 7.075, 11.347], [6.004, 8.47, 11.365], [6.011, 9.897, 9.352], [3.904, 5.671, 13.34], [3.982, 7.071, 15.516], [5.992, 8.669, 15.495], [6.014, 9.9, 13.376], [0.004, 0.025, 17.548], [0.001, 1.393, 19.487], [1.967, 2.795, 19.508], [1.994, 4.211, 17.503], [0.004, 0.026, 21.477], [0.027, 1.415, 23.513], [1.993, 2.818, 23.489], [1.989, 4.205, 21.522], [0.005, 5.642, 17.522], [0.005, 7.058, 19.513], [1.993, 8.479, 19.509], [1.966, 9.918, 17.531], [0.005, 5.641, 21.503], [7.99, 7.065, 23.485], [1.988, 8.486, 23.49], [1.992, 9.895, 21.495], [3.99, 0.004, 17.523], [3.995, 1.415, 19.512], [6.024, 2.794, 19.508], [5.997, 4.234, 17.529], [3.99, 0.004, 21.503], [3.968, 1.437, 23.486], [5.997, 2.817, 23.489], [6.002, 4.227, 21.495], [3.991, 5.636, 17.526], [3.991, 7.064, 19.508], [5.997, 8.479, 19.509], [6.023, 9.924, 17.527], [3.991, 5.635, 21.499], [3.995, 7.071, 23.49], [6.002, 8.486, 23.49], [5.997, 9.902, 21.5], [0.004, 0.025, 25.494], [0.001, 1.393, 27.433], [1.967, 2.795, 27.454], [1.994, 4.211, 25.449], [0.004, 0.026, 29.422], [0.027, 1.415, 31.458], [1.993, 2.818, 31.435], [1.989, 4.205, 29.467], [0.005, 5.642, 25.468], [0.005, 7.058, 27.458], [1.993, 8.479, 27.455], [1.966, 9.918, 25.477], [0.005, 5.641, 29.449], [7.99, 7.065, 31.431], [1.988, 8.486, 31.436], [1.992, 9.895, 29.441], [3.99, 0.004, 25.468], [3.995, 1.415, 27.458], [6.024, 2.794, 27.453], [5.997, 4.234, 25.475], [3.99, 0.004, 29.448], [3.968, 1.437, 31.432], [5.997, 2.817, 31.435], [6.002, 4.227, 29.44], [3.991, 5.636, 25.472], [3.991, 7.064, 27.454], [5.997, 8.479, 27.455], [6.023, 9.924, 25.472], [3.991, 5.635, 29.444], [3.995, 7.071, 31.435], [6.002, 8.486, 31.436], [5.997, 9.902, 29.445]]}, "superlattice_after_relaxing": {"cell_A": [[7.99, 0.0, 0.0], [0.0, 11.3, 0.0], [0.0, 0.0, 32.424]], "symbols": ["Zn", "Se", "Zn", "Se", "Zn", "Se", "Zn", "Se", "Zn", "Se", "Zn", "Se", "Zn", "Te", "Zn", "Se", "Zn", "Se", "Zn", "Se", "Zn", "Te", "Zn", "Te", "Zn", "Se", "Zn", "Se", "Zn", "Te", "Zn", "Se", "Zn", "Se", "Zn", "Se", "Zn", "Se", "Zn", "Se", "Zn", "Se", "Zn", "Se", "Zn", "Te", "Zn", "Se", "Zn", "Se", "Zn", "Se", "Zn", "Te", "Zn", "Te", "Zn", "Se", "Zn", "Se", "Zn", "Te", "Zn", "Se", "Si", "Si", "Ge", "Ge", "Ge", "Ge", "Si", "Ge", "Ge", "Ge", "Ge", "Ge", "Ge", "Ge", "Ge", "Ge", "Ge", "Ge", "Ge", "Ge", "Ge", "Ge", "Ge", "Ge", "Ge", "Ge", "Ge", "Ge", "Ge", "Ge", "Ge", "Ge", "Si", "Si", "Ge", "Ge", "Ge", "Ge", "Si", "Ge", "Ge", "Ge", "Ge", "Ge", "Ge", "Ge", "Ge", "Ge", "Ge", "Ge", "Ge", "Ge", "Ge", "Ge", "Ge", "Ge", "Ge", "Ge", "Ge", "Ge", "Ge", "Ge", "Ge", "Ge"], "positions_A": [[0.016, -0.043, 0.946], [0.026, 1.2, 3.076], [1.994, 2.628, 3.06], [2.0, 4.106, 1.045], [0.005, -0.089, 5.146], [0.022, 1.229, 7.237], [1.915, 2.771, 7.19], [1.982, 4.042, 5.07], [-0.004, 5.609, 0.975], [0.023, 6.935, 3.048], [1.997, 8.349, 3.075], [2.002, 9.776, 1.061], [0.091, 5.557, 5.023], [0.017, 6.929, 7.214], [2.004, 8.545, 7.198], [1.983, 9.771, 5.083], [3.984, 11.259, 0.94], [3.978, 1.213, 3.045], [6.004, 2.548, 2.963], [5.991, 4.123, 1.067], [4.006, 11.125, 5.03], [3.982, 1.227, 7.212], [6.085, 2.703, 7.28], [6.011, 4.045, 5.067], [3.999, 5.628, 0.984], [3.982, 6.935, 3.08], [6.005, 8.318, 3.092], [5.992, 9.788, 1.083], [3.906, 5.524, 5.052], [3.986, 6.925, 7.224], [5.995, 8.522, 7.192], [6.021, 9.764, 5.084], [0.016, -0.121, 9.297], [0.019, 1.219, 11.341], [1.985, 2.651, 11.306], [1.982, 4.047, 9.296], [0.003, -0.134, 13.398], [0.021, 1.257, 15.523], [1.907, 2.906, 15.531], [1.984, 4.035, 13.321], [0.01, 5.471, 9.364], [0.015, 6.932, 11.314], [1.987, 8.344, 11.301], [1.979, 9.753, 9.308], [0.089, 5.529, 13.288], [0.01, 7.013, 15.435], [1.983, 8.7, 15.537], [1.986, 9.752, 13.312], [3.983, 11.101, 9.367], [3.976, 1.235, 11.318], [6.003, 2.571, 11.218], [6.008, 4.062, 9.301], [4.0, 11.109, 13.29], [3.983, 1.309, 15.441], [6.097, 2.816, 15.639], [6.006, 4.031, 13.339], [3.984, 5.45, 9.362], [3.984, 6.931, 11.319], [6.007, 8.327, 11.304], [6.013, 9.759, 9.305], [3.906, 5.515, 13.306], [3.978, 7.029, 15.44], [6.0, 8.677, 15.515], [6.01, 9.752, 13.302], [-0.001, 0.11, 17.651], [-0.004, 1.563, 19.521], [1.961, 2.949, 19.559], [1.969, 4.266, 17.499], [0.003, 0.154, 21.487], [0.027, 1.554, 23.525], [1.99, 2.959, 23.537], [1.989, 4.348, 21.574], [-0.003, 5.668, 17.718], [-0.003, 7.225, 19.582], [1.986, 8.628, 19.531], [1.936, 10.011, 17.519], [0.002, 5.779, 21.552], [7.988, 7.209, 23.525], [1.985, 8.629, 23.536], [1.994, 10.028, 21.531], [3.989, 0.003, 17.734], [3.995, 1.589, 19.574], [6.026, 2.956, 19.577], [6.016, 4.261, 17.524], [3.986, 0.145, 21.543], [3.963, 1.58, 23.524], [5.995, 2.956, 23.54], [5.994, 4.376, 21.558], [3.993, 5.621, 17.686], [3.992, 7.221, 19.535], [5.999, 8.637, 19.531], [6.047, 10.006, 17.498], [3.986, 5.786, 21.531], [3.991, 7.216, 23.521], [5.999, 8.629, 23.534], [5.99, 10.039, 21.537], [0.003, 0.171, 25.508], [0.0, 1.529, 27.443], [1.964, 2.929, 27.508], [1.989, 4.348, 25.5], [0.007, 0.185, 29.434], [0.038, 1.479, 31.515], [1.996, 2.866, 31.416], [1.989, 4.355, 29.521], [0.002, 5.782, 25.502], [0.002, 7.197, 27.487], [1.99, 8.618, 27.5], [1.961, 10.064, 25.521], [0.005, 5.793, 29.477], [7.986, 7.092, 31.534], [1.994, 8.479, 31.368], [1.991, 10.051, 29.486], [3.988, 0.144, 25.499], [3.992, 1.551, 27.484], [6.024, 2.927, 27.501], [5.995, 4.372, 25.525], [3.987, 0.162, 29.48], [3.954, 1.484, 31.528], [5.991, 2.839, 31.367], [5.998, 4.386, 29.475], [3.987, 5.774, 25.497], [3.988, 7.205, 27.473], [5.995, 8.62, 27.505], [6.024, 10.07, 25.518], [3.987, 5.784, 29.459], [3.999, 7.091, 31.521], [5.996, 8.494, 31.379], [5.997, 10.065, 29.495]]}, "run_times": ["r²SCAN+rVV10 relaxation of a strained layer in VASP, 2 runs (32 atoms): 2,085 to 2,249 s each on 16 vCPUs (AMD EPYC).", "r²SCAN and HSE06 levels of a strained layer in VASP, 2 runs (32 atoms): 1,901 to 5,006 s each on 16 vCPUs (AMD EPYC).", "r²SCAN levels of a strained layer, without and with spin–orbit coupling, in VASP, 2 runs (32 atoms): 1,039 to 1,042 s each on 16 vCPUs (AMD EPYC).", "r²SCAN relaxation of the superlattice in VASP (128 atoms): 3,392 s on 60 vCPUs (AMD EPYC)."]}